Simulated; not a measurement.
{"formula": "V6CrFe", "space_group": "C2/m", "property": "orbital make-up of the electronic states", "method": {"name": "r²SCAN, with Löwdin's projections of the states", "program": "our DFT code", "known_error": "In our tests on 61 crystals, our DFT code and VASP agreed within 0.05 eV on a centre and 1 point on a share nine times in ten, but another choice of orbitals often changes a share by 10 to 60% of itself, and typically moves a centre by 0.1 eV, or by 0.3 for an early metal's d and 0.7 for a metal's p."}, "notes": ["Our DFT code projects the states on free atoms' orbitals, made orthogonal by Löwdin's method, and our own script averages over energy, so counts and shares are approximate.", "A shell's centre is the mean energy of the middle 80% of its filled states, over all its element's atoms, and its marks are the means around their 10% and 90% points. Its count includes its share of the bonds, so a formally empty shell has one too.", "Energies are from the Fermi level, and states are counted down to −12 eV, or −17 for V 3d and Cr 3d. A shell may have gaps between its marks, so its centre is a mean and needn't be a level. Weight in a distant band can pull a mark far out, and the centre too.", "Densities of states are of both spins, and are converged to about 5%, except beside narrow peaks and in dips. Those at the Fermi level are averaged over about 0.1 eV, so beside a steep edge they take in its tail.", "The rest of the states lies in shells that aren't named, such as most elements' outer s, or in no orbital, as between the atoms. Most metals' empty p shells aren't projected on, so their neighbours' counts and shares take in part of that weight.", "The remaining notes are on the crystal's structure and ground state.", "r²SCAN puts the magnetic metals Cr, Fe and Co too low in energy beside many of their compounds, so one that has been made can seem unstable, most of all where that element is among its competing phases.", "r²SCAN can give a metal moments that are too large, or that the real one lacks, and can choose the wrong order."], "values": {"filled_shells": {"V 3d": {"electrons_per_atom": 4.0, "centre_eV": -1.51, "lower_mark_eV": -3.2, "upper_mark_eV": -0.3}, "Cr 3d": {"electrons_per_atom": 5.2, "centre_eV": -1.94, "lower_mark_eV": -3.4, "upper_mark_eV": -0.6}, "Fe 3d": {"electrons_per_atom": 6.7, "centre_eV": -2.58, "lower_mark_eV": -3.7, "upper_mark_eV": -0.9}}, "states_at_the_fermi_level_per_eV_per_atom": 0.79, "mean_states_per_eV_per_atom_in_ranges_from_the_fermi_level": {"−1.5 to 0 eV": 1.53, "−0.3 to 0 eV": 1.11, "0 to 0.3 eV": 0.66, "0 to 1.5 eV": 0.89}, "shares_at_the_fermi_level_percent": {"V 3d": 68, "Cr 3d": 9, "Fe 3d": 6, "the rest": 17}, "states_at_the_fermi_level_per_eV_per_atom_of_its_element": {"V 3d": 0.72, "Cr 3d": 0.56, "Fe 3d": 0.41}}, "structure": {"cell": {"a": 5.08, "b": 8.197, "c": 4.984, "beta": 98.58}, "sites": [["V", "4i", 0.2484, 0, 0.4986], ["V", "8j", 0.1245, 0.25, 0.7502], ["Cr", "2a", 0, 0, 0], ["Fe", "2b", 0, 0.5, 0]], "relaxed_in": "r²SCAN", "starting_structure": "a calculated one from the Alexandria database"}, "ground_state": {"method": "r²SCAN", "program": "our DFT code", "energy_above_hull_meV_per_atom": 42, "magnetic_order": "antiferromagnetic"}, "notes_on_the_results": {"notes": ["Within 1.5 eV of the Fermi level the density of states, per eV and atom and averaged over about 0.1 eV, is highest (1.76) at −0.75 eV. Within 1.5 eV of the Fermi level it is lowest (0.59) at +0.35 eV."]}, "run_times": {"this_property": ["Our DFT code, r²SCAN single point with density of states (16 atoms, 245 k-points, 1,352-point k-mesh for the density of states, spin-polarised): 2.7 min on 16 vCPUs (AMD EPYC)."]}}